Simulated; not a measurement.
{"material": "amorphous Hf₆₅Mg₃₅ oxide", "family": "amorphous high-κ oxides", "design": {"base": "Hf", "second": "Mg", "second_percent": 35, "third": null, "third_percent": 0, "fourth": null, "fourth_percent": 0, "nitrogen": 0}, "nominal_atomic_percent": {"Hf": 24.53, "Mg": 13.21, "O": 62.26}, "method": "One cell of this glass, which learned potentials quenched from the melt and DFT then relaxed. One cell's values scatter about the glass's. Springs kept the hot anions from pairing. So fast a quench leaves more disorder than a real glass has, and the composition may really crystallise or unmix. VASP then calculated the cells in r²SCAN+rVV10 at one k-point, without spin. A cell counts as relaxed if no force is over 0.15 eV/Å. A learned potential proposes how the ions follow a strain or a field, and directions in which it slides are pinned. That can leave one cell's modulus a fifth too high. The moduli are Voigt's averages, an upper bound. Neighbours are counted within 1.32 times the cation's usual distance to its three nearest anions, and their means are over the cations. The mean bond length averages each kind of bond's median. The formation energy is from the elements' crystals and molecules, whose runs had their own cutoff and k-meshes, with no correction. The electrons' responses are plain r²SCAN's. The spectrum is of independent electrons on a finer mesh, with the empty bands raised by HSE06's shift. Tauc's line is fitted where α is 30,000 to 200,000 per cm, and no gap is given where it ends well below the cells' lowest transitions. The index is at 633 nm, from ε∞ in a finite field, with that spectrum's dispersion.", "check_against_measurements": {"summary": "Against measurements on dense films and bulk glasses of oxides and oxynitrides, this method's mean error, and its root-mean-square error in a change, were: density 1% low and 5% (45 cases); Young's modulus 18% low and 21% (29 cases); index 1% high and 3% (34 cases); dielectric constant κ 3% low and 37% (76 cases); Tauc gap 13% low and 23% (31 cases, and 1 with no value). Over amorphous materials of all sorts, they were 1% high and 2% for 50 bond lengths, and 1% high and 13% for 53 coordination numbers. No formation energy or thermal conductivity was compared.", "properties": {"density": {"bar": "met", "least_change_taken_as_resolved": "12%"}, "Young's modulus": {"bar": "missed, with an error in a change of 21% (23% among films), against a bar of 11% and 64% for predicting no change", "least_change_taken_as_resolved": "26%"}, "refractive index": {"bar": "missed, with an error in a change of 4.1% among films, against a bar of 3.5% and 19% for predicting no change", "least_change_taken_as_resolved": "7%"}, "dielectric constant κ": {"bar": "missed, with an error in a change of 37% (45% among films), against a bar of 15% and 90% for predicting no change", "least_change_taken_as_resolved": "57%"}, "Tauc gap": {"bar": "missed, with an error in a change of 23%, against a bar of 9% and 39% for predicting no change", "least_change_taken_as_resolved": "26%"}, "mean bond length": {"bar": "missed, with an error in a change of 2.7% among films, against a bar of 2% and 22% for predicting no change", "least_change_taken_as_resolved": "4%"}, "mean coordination number": {"bar": "missed, with an error in a change of 13% (15% among films), against a bar of 10% and 69% for predicting no change", "least_change_taken_as_resolved": "17%"}}}, "atoms_in_the_cell": {"Hf": 24, "Mg": 13, "O": 61}, "density_g_per_cm3": 7.268, "youngs_modulus_gpa": 118.874, "mean_coordination": 5.459, "mean_bond_length_angstrom": 2.055, "formation_energy_ev_per_atom": -3.468, "static_dielectric_constant": 14.05, "refractive_index": 1.921, "tauc_gap_ev": 5.489, "bulk_modulus_gpa": 103.951, "shear_modulus_gpa": 45.393, "electronic_dielectric_constant": 3.593, "hse06_gap_between_levels_at_gamma_ev": 4.96, "failures": [], "structure_from_the_learned_potential": {"cubic_cell_side_angstrom": 10.85, "positions_angstrom": {"Hf": [[0.867, 8.626, 0.163], [10.527, 3.61, 7.698], [6.72, 9.801, 2.064], [0.236, 7.206, 7.247], [3.664, 8.72, 2.504], [4.077, 3.949, 3.16], [6.658, 10.663, 5.924], [1.737, 5.646, 1.713], [8.486, 8.377, 8.849], [9.86, 1.09, 1.093], [9.871, 10.663, 6.759], [0.81, 3.241, 3.842], [2.781, 4.622, 6.147], [6.549, 6.559, 2.557], [5.041, 2.545, 8.622], [8.607, 5.564, 5.278], [2.09, 9.482, 5.319], [10.469, 5.884, 10.165], [1.951, 0.815, 1.928], [7.156, 1.816, 2.829], [2.247, 1.545, 7.044], [5.047, 7.313, 5.221], [3.853, 10.552, 9.94], [5.627, 7.732, 10.14]], "Mg": [[3.071, 7.286, 8.413], [8.115, 3.892, 10.564], [9.184, 7.337, 1.337], [9.309, 4.405, 2.335], [4.797, 4.785, 10.721], [9.99, 10.625, 3.691], [8.814, 2.503, 5.537], [0.541, 0.709, 9.413], [5.848, 5.788, 7.727], [5.191, 1.986, 0.521], [5.859, 3.072, 5.862], [1.934, 3.178, 10.237], [7.389, 0.234, 10.003]], "O": [[4.182, 3.566, 5.096], [7.91, 10.093, 7.564], [8.596, 0.1, 2.388], [9.745, 8.18, 10.495], [6.305, 3.38, 10.227], [6.888, 7.198, 8.643], [6.001, 6.282, 0.713], [0.149, 1.426, 3.105], [1.048, 5.248, 7.274], [5.026, 9.132, 0.954], [6.009, 3.917, 7.558], [2.467, 10.125, 3.184], [9.375, 0.588, 10.113], [7.851, 8.176, 2.296], [6.633, 0.712, 1.072], [2.499, 7.737, 1.284], [1.375, 4.98, 10.704], [7.235, 9.142, 10.332], [0.866, 1.74, 0.418], [8.14, 5.631, 3.267], [4.521, 6.174, 9.332], [0.191, 6.917, 1.295], [7.206, 2.819, 4.528], [5.527, 9.051, 6.001], [5.564, 8.262, 3.288], [8.625, 0.365, 5.179], [3.364, 3.311, 7.502], [8.9, 5.515, 0.608], [1.069, 2.466, 8.637], [6.308, 0.073, 3.734], [6.809, 6.376, 5.784], [4.026, 6.212, 6.615], [3.427, 0.944, 8.502], [1.992, 8.14, 6.832], [0.874, 0.139, 7.498], [1.824, 10.14, 10.14], [5.596, 0.795, 9.618], [2.969, 0.292, 5.69], [1.174, 7.328, 9.377], [9.55, 6.534, 8.465], [5.541, 2.886, 2.276], [8.86, 4.217, 6.679], [2.588, 2.471, 2.875], [1.274, 3.019, 5.847], [5.822, 1.328, 6.77], [3.647, 0.634, 0.914], [9.81, 4.032, 9.493], [10.009, 6.855, 5.6], [3.598, 4.992, 1.49], [0.126, 9.845, 5.136], [10.137, 8.927, 7.772], [3.215, 7.971, 4.354], [0.244, 10.189, 1.498], [9.779, 3.819, 4.305], [8.603, 2.723, 1.533], [0.376, 4.277, 2.175], [9.73, 1.816, 7.12], [5.118, 5.735, 3.684], [4.2, 8.767, 9.156], [2.206, 4.91, 3.974], [3.855, 3.077, 10.238]]}}, "structure_relaxed_by_dft": {"cubic_cell_side_angstrom": 10.841, "positions_angstrom": {"Hf": [[0.864, 8.613, 0.162], [10.529, 3.6, 7.678], [6.708, 9.789, 2.07], [0.232, 7.201, 7.234], [3.653, 8.733, 2.5], [4.068, 3.936, 3.162], [6.651, 10.66, 5.922], [1.741, 5.659, 1.725], [8.475, 8.376, 8.838], [9.854, 1.086, 1.088], [9.868, 10.646, 6.74], [0.801, 3.239, 3.838], [2.771, 4.625, 6.139], [6.543, 6.548, 2.559], [5.036, 2.547, 8.618], [8.606, 5.541, 5.261], [2.095, 9.474, 5.307], [10.468, 5.875, 10.155], [1.946, 0.817, 1.926], [7.152, 1.809, 2.825], [2.26, 1.543, 7.04], [5.036, 7.297, 5.206], [3.859, 10.536, 9.948], [5.62, 7.726, 10.132]], "Mg": [[3.069, 7.279, 8.404], [8.111, 3.89, 10.548], [9.171, 7.341, 1.326], [9.306, 4.401, 2.32], [4.789, 4.78, 10.72], [9.985, 10.591, 3.666], [8.801, 2.494, 5.534], [0.548, 0.709, 9.403], [5.834, 5.789, 7.72], [5.183, 1.983, 0.529], [5.856, 3.078, 5.862], [1.924, 3.185, 10.225], [7.378, 0.237, 10.011]], "O": [[4.182, 3.574, 5.1], [7.901, 10.071, 7.539], [8.58, 0.09, 2.377], [9.741, 8.176, 10.481], [6.298, 3.375, 10.225], [6.881, 7.194, 8.632], [5.999, 6.28, 0.718], [0.139, 1.424, 3.094], [1.048, 5.247, 7.292], [5.009, 9.13, 0.928], [6.008, 3.921, 7.558], [2.446, 10.123, 3.194], [9.37, 0.578, 10.095], [7.837, 8.164, 2.298], [6.616, 0.711, 1.077], [2.493, 7.741, 1.285], [1.387, 4.99, 10.706], [7.233, 9.133, 10.333], [0.865, 1.741, 0.413], [8.137, 5.621, 3.259], [4.519, 6.167, 9.327], [0.187, 6.916, 1.306], [7.198, 2.822, 4.523], [5.535, 9.035, 5.977], [5.55, 8.256, 3.271], [8.611, 0.359, 5.161], [3.363, 3.311, 7.495], [8.891, 5.516, 0.602], [1.072, 2.462, 8.623], [6.297, 0.079, 3.735], [6.803, 6.364, 5.753], [4.019, 6.211, 6.613], [3.414, 0.945, 8.513], [1.989, 8.125, 6.817], [0.88, 0.135, 7.487], [1.828, 10.144, 10.159], [5.588, 0.792, 9.619], [2.992, 0.285, 5.688], [1.17, 7.33, 9.37], [9.54, 6.538, 8.457], [5.533, 2.882, 2.279], [8.858, 4.209, 6.672], [2.579, 2.469, 2.882], [1.261, 3.023, 5.853], [5.82, 1.335, 6.779], [3.656, 0.623, 0.943], [9.815, 4.028, 9.483], [10.02, 6.834, 5.57], [3.597, 4.988, 1.496], [0.131, 9.833, 5.121], [10.133, 8.917, 7.763], [3.208, 7.963, 4.339], [0.235, 10.177, 1.506], [9.76, 3.812, 4.298], [8.599, 2.719, 1.524], [0.379, 4.282, 2.178], [9.732, 1.806, 7.102], [5.101, 5.732, 3.678], [4.194, 8.758, 9.144], [2.199, 4.905, 3.985], [3.843, 3.069, 10.245]]}}, "run_times": ["melt and quench on the learned potential PET-MAD-S 1.6 (with VASP's single points, to correct its pressure), 6 runs (98 to 101 atoms): 6,382 to 13,821 s each on 4 vCPUs (AMD EPYC).", "r²SCAN+rVV10 relaxation in VASP, 6 runs (98 to 101 atoms): 310 to 596 s each on 16 vCPUs (AMD EPYC).", "r²SCAN response to a field in VASP, 4 runs (98 to 101 atoms): 1,169 to 1,571 s each on 16 vCPUs (AMD EPYC).", "r²SCAN+rVV10 force constants in VASP, 4 runs (98 to 101 atoms): 582 to 881 s each on 16 vCPUs (AMD EPYC).", "r²SCAN+rVV10 elastic constants in VASP, 6 runs (98 to 101 atoms): 751 to 1,310 s each on 16 vCPUs (AMD EPYC).", "HSE06 levels in VASP, 4 runs (98 to 101 atoms): 106 to 238 s each on 16 vCPUs (AMD EPYC, Intel Xeon).", "r²SCAN optical spectrum in VASP, 4 runs (98 to 101 atoms): 495 to 760 s each on 16 vCPUs (AMD EPYC, Intel Xeon)."]}